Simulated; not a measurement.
{"reaction": "AlH3 + H2S → AlH2(SH) + H2", "what": "Exchange of H in aluminium trihydride with H2S, in the gas", "ligands": {"SH": "sulfanyl"}, "about": "Each species is calculated as one uncharged molecule in vacuum, in its lowest form found, whatever its form in a real solid, liquid or vapour. Molecules are chosen to fill series, and some have never been made.", "series": ["Exchange of H in MH3 with H2S, in the gas", "Exchange of X in AlX3 with H2S, in the gas", "Exchange of H in AlH3 with a co-reactant, in the gas"], "method": {"program": "The DFT code, in Gaussian basis sets, with all electrons and scalar relativity (X2C).", "structures": "Shapes, conformers and spins were searched with the learned potential OrbMol-v2. The lowest few of each spin were then relaxed in PBE0-D3(BJ), which also gave the harmonic vibrations. That used x2c-TZVPPall on C and H, and the energies' basis on other atoms.", "energies": "Single points on those structures, each with a search for lower electronic states, in x2c-TZVPPall (quadruple zeta from K on) with added diffuse functions, and with no counterpoise correction. Open shells are unrestricted, and so is a singlet where that lowers it. Each species has the spin that is lowest in ωB97M-V, which is the main method. ωB97M(2) is a double hybrid.", "CCSD(T)": "On restricted Hartree–Fock orbitals, in x2c-TZVPPall, plus MP2's change on going to x2c-QZVPPall with added diffuse functions. Hf to Hg instead have cc-pwCVTZ-PP and cc-pwCVQZ-PP, with core potentials. The valence is correlated, with any shells just under it, and the rest is frozen. It isn't extrapolated to a complete basis.", "thermal_terms": "An ideal gas at 1 bar, of rigid rotors with PBE0-D3(BJ)'s unscaled harmonic vibrations. The entropy of modes under about 100 cm⁻¹ is damped by Grimme's formula. Only one conformer counts, so entropies and free energies of floppy molecules are rough. All the methods share these terms, and the spin–orbit shift.", "charges_and_bond_orders": "Intrinsic charges and spin populations come from the DFT code's own form of intrinsic atomic orbitals, and bond orders are Wiberg–Mayer indices in similar orbitals.", "spin_orbit_coupling": "Only degenerate radicals' first-order lowering is counted, from their PBE0 orbitals, or for a free atom from the DFT code's built-in PBE atom."}, "check_against_measurements": "This reaction counts as unchecked, as the check had too few cases like it. On 30 measured exchange enthalpies (nearly all the mean, per ligand, of replacing all of a centre's halides, methyls or hydrides with HF or water), ωB97M-V is off by a mean of 5 kJ/mol (11%), and passes the marks that were set beforehand.", "check_of_the_search": "Of 139 random reactions that were searched again, with 2.5 times the effort and other random starts, 0 of 263 species and 2 of 32 saddles came out over 4 kJ/mol lower. The largest fall in a barrier was 41 kJ/mol (13%). The reaction enthalpies moved by a mean of 0.1 kJ/mol (0.04%). That leaves out 1 whose repeat hadn't ended.", "products_less_reactants": {"enthalpy_at_298_K_kJ_per_mol": {"ωB97M-V": -103.0, "PBE0-D3(BJ)": -106.1, "r²SCAN-D4": -112.8, "ωB97M(2)": -102.9, "CCSD(T)": -105.2}, "agreement": "The 5 values agree on its sign. They span 10 kJ/mol, or 10% of ωB97M-V's.", "its_parts_kJ_per_mol": {"ωB97M-V electronic energy": -101.9, "spin–orbit shift": 0.0, "PBE0-D3(BJ) zero-point energy": -2.4, "heating to 298 K": 1.3}, "PBE0-D3(BJ)_entropy_at_298_K_J_per_mol_K": -15, "ωB97M-V_Gibbs_energy_at_1_bar_kJ_per_mol": {"298 K": -99, "500 K": -97, "700 K": -96}, "D3(BJ)_dispersion's_part_of_PBE0's_value_kJ_per_mol": -2.6}, "barrier": {"path": "One step, in the reactant's spin, in which one molecule of the co-reactant binds to the centre, and passes a hydrogen to the leaving ligand's donor atom. No other mechanism was searched, and one may be faster. Any complex of the two reactants isn't calculated here. Where a Lewis acid meets a base such as NH3 or H2O, the barrier from their complex can be higher by 100 kJ/mol or more.", "search": "It's the lowest found in 16 tries with the learned potential OrbMol-v2, refined in PBE0-D3(BJ). It was followed downhill to both sides in PBE0-D3(BJ) too.", "check_against_measurements": "This kind of step is unchecked, as the check had no such case. A check on 9 measured activation energies (of β-hydride elimination from alkyls of B, Al and Ga, and of the decay of SiH4, Si2H6 and GeH4) missed its marks, as only 5 gave a saddle in PBE0. With ωB97M-V added for such saddles, 9 of the same cases give one, and ωB97M-V is off by a mean of 10 kJ/mol (6.3%), and most on Si2H6, whose saddle lies under its products. Its changes between like molecules are 83% off, and too few are clear for a verdict.", "from_the_separate_reactants_to_the_saddle_without_tunnelling": {"enthalpy_at_298_K_kJ_per_mol": {"ωB97M-V": 3.4, "PBE0-D3(BJ)": -20.8, "r²SCAN-D4": -28.1, "ωB97M(2)": 7.5, "CCSD(T)": 5.8}, "agreement": "The 5 values disagree on its sign. They span 36 kJ/mol.", "its_parts_kJ_per_mol": {"ωB97M-V electronic energy": 3.7, "spin–orbit shift": 0.0, "PBE0-D3(BJ) zero-point energy": 6.1, "heating to 298 K": -6.4}, "PBE0-D3(BJ)_entropy_at_298_K_J_per_mol_K": -129, "ωB97M-V_Gibbs_energy_at_1_bar_kJ_per_mol": {"298 K": 42, "500 K": 68, "700 K": 94}, "D3(BJ)_dispersion's_part_of_PBE0's_value_kJ_per_mol": -6.1}, "saddle_in_PBE0-D3(BJ)": {"imaginary_wavenumber_cm⁻¹": 955, "breaking": [{"bond": "S–H", "length_Å": 1.572, "order": 0.54}, {"bond": "Al–H", "length_Å": 1.697, "order": 0.53}], "forming": [{"bond": "H–H", "length_Å": 1.194, "order": 0.24}, {"bond": "Al–S", "length_Å": 2.431, "order": 0.55}], "moving_hydrogen's_intrinsic_charge_e": 0.15, "centre's_intrinsic_charge_e": 0.63, "atoms_Å": "Al 0.000 0.000 0.000; H 0.129 1.220 -0.992; H 1.191 0.102 1.204; H -1.309 -0.696 0.540; S 1.578 -1.685 -0.763; H 1.648 -0.740 0.491; H 1.033 -2.654 -0.009"}}, "rates": {"method": "Transition-state theory for this one path, with no tunnelling or recrossing, for a free precursor molecule in 100 Pa of the co-reactant. It's capped where the step or its reverse would outrun the collisions of hard spheres 5 Å across. Where the two bind by over about 90 kJ/mol, most of the precursor can be held as their complex, and reacts more slowly than this. It's the forward rate alone, in the high-pressure limit, so a small molecule at a reactor's pressure can be far slower, and a surface far faster. The rates aren't checked against measurements, and an error of 10 kJ/mol changes one 8-fold at 300 °C. The methods share their entropies, whose error can be tenfold too, and isn't in the spread.", "200 °C": {"log10_of_the_rate_per_s": {"ωB97M-V": 2.9, "PBE0-D3(BJ)": 5.5, "r²SCAN-D4": 6.3, "ωB97M(2)": 2.4, "CCSD(T)": 2.6}, "spread_across_methods_in_powers_of_ten": 3.9, "in_ωB97M-V": {"set_by": "the saddle", "ΔH_kJ_per_mol": 3, "log10_of_the_prefactor_of_exp(−ΔH/RT)_per_s": 3.2}}, "300 °C": {"log10_of_the_rate_per_s": {"ωB97M-V": 3.0, "PBE0-D3(BJ)": 5.2, "r²SCAN-D4": 5.9, "ωB97M(2)": 2.6, "CCSD(T)": 2.8}, "spread_across_methods_in_powers_of_ten": 3.2, "in_ωB97M-V": {"set_by": "the saddle", "ΔH_kJ_per_mol": 4, "log10_of_the_prefactor_of_exp(−ΔH/RT)_per_s": 3.3}}, "400 °C": {"log10_of_the_rate_per_s": {"ωB97M-V": 3.1, "PBE0-D3(BJ)": 5.0, "r²SCAN-D4": 5.6, "ωB97M(2)": 2.8, "CCSD(T)": 3.0}, "spread_across_methods_in_powers_of_ten": 2.8, "in_ωB97M-V": {"set_by": "the saddle", "ΔH_kJ_per_mol": 4, "log10_of_the_prefactor_of_exp(−ΔH/RT)_per_s": 3.5}}}, "species": [{"species": "AlH3", "name": "aluminium trihydride", "formula": "H3Al", "spin": "singlet", "starts_relaxed": {"by the learned potential": 16, "by DFT, until clearly higher": 3}, "in_PBE0-D3(BJ)": {"bonds_to_the_centre": [{"ligand": "H", "count": 3, "distances_Å": {"Al–H": 1.584}, "bond_order": 0.93, "relaxed_force_constant_N_per_m": 212, "ligand's_intrinsic_charge_e": -0.23}], "angles_degrees": {"H–Al–H": [120]}, "centre's_charge_e": {"intrinsic": 0.7, "Bader": 2.22}, "dipole_moment_D": 0.0, "highest_filled_level_eV": -8.57, "orbital_gap_eV": 6.8, "zero_point_energy_kJ_per_mol": 48.1, "entropy_at_298_K_J_per_mol_K": 208, "strongest_harmonic_infrared_bands_[cm⁻¹,km/mol]": [[702, 324], [785, 414], [1927, 516]], "atoms_Å": "Al 0.000 0.000 0.000; H 0.311 0.949 -1.230; H 1.128 -0.303 1.071; H -1.438 -0.645 0.160"}}, {"species": "H2S", "name": "hydrogen sulfide", "formula": "H2S", "smiles": "S", "spin": "singlet"}, {"species": "AlH2(SH)", "name": "dihydrido(sulfanyl)aluminium", "formula": "H3AlS", "spin": "singlet", "starts_relaxed": {"by the learned potential": 24, "by DFT, until clearly higher": 3}, "in_PBE0-D3(BJ)": {"bonds_to_the_centre": [{"ligand": "H", "count": 2, "distances_Å": {"Al–H": 1.579}, "bond_order": 0.91, "relaxed_force_constant_N_per_m": 215, "ligand's_intrinsic_charge_e": -0.23}, {"ligand": "SH", "count": 1, "distances_Å": {"Al–S": 2.181}, "bond_order": 1.12, "relaxed_force_constant_N_per_m": 222, "ligand's_intrinsic_charge_e": -0.27}], "angles_degrees": {"H–Al–H": [125], "H–Al–S": [116, 119]}, "centre's_charge_e": {"intrinsic": 0.71, "Bader": 2.23}, "dipole_moment_D": 0.95, "highest_filled_level_eV": -7.87, "orbital_gap_eV": 6.41, "zero_point_energy_kJ_per_mol": 59.3, "entropy_at_298_K_J_per_mol_K": 268, "strongest_harmonic_infrared_bands_[cm⁻¹,km/mol]": [[420, 48], [581, 162], [763, 284], [1937, 110], [1955, 203]], "atoms_Å": "Al 0.000 0.000 0.000; H -0.103 0.140 -1.569; H -1.222 0.088 0.993; S 1.955 -0.346 0.904; H 2.600 -0.340 -0.274"}}, {"species": "H2", "name": "hydrogen", "formula": "H2", "smiles": "[H][H]", "spin": "singlet"}], "run_times": ["search over shapes, conformers and spins, with the learned potential OrbMol-v2, 4 runs (2 to 5 atoms): 10 to 17 s each on 4 vCPUs (AMD EPYC, Intel Xeon).", "PBE0-D3(BJ) relaxations and vibrations, in the DFT code, 4 runs (2 to 5 atoms): 3 to 48 s each on 4 vCPUs (AMD EPYC).", "single points in four functionals, with PBE0's charges and bond orders, in the DFT code, 5 runs (2 to 7 atoms): 10 to 35 s each on 4 vCPUs (AMD EPYC).", "CCSD(T) in a triple-zeta basis, and MP2 in a quadruple-zeta one, in the DFT code, 4 runs (2 to 5 atoms): 3 to 10 s each on 4 vCPUs (AMD EPYC).", "search for the saddle point, with the learned potential OrbMol-v2 (7 atoms): 64 s on 4 vCPUs (Intel Xeon).", "PBE0-D3(BJ) saddle search and vibrations, in the DFT code (7 atoms): 81 s on 4 vCPUs (AMD EPYC).", "CCSD(T) in a triple-zeta basis, and MP2 in a quadruple-zeta one, in the DFT code (7 atoms): 9 s on 8 vCPUs (AMD EPYC)."]}